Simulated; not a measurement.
{"material": "amorphous La₅₄Zr₄₆ oxide", "family": "amorphous high-κ oxides", "design": {"base": "Zr", "second": "La", "second_percent": 54, "third": null, "third_percent": 0, "fourth": null, "fourth_percent": 0, "nitrogen": 0}, "nominal_atomic_percent": {"La": 19.78, "O": 63.37, "Zr": 16.85}, "method": "One cell of this glass, which learned potentials quenched from the melt and DFT then relaxed. One cell's values scatter about the glass's. Springs kept the hot anions from pairing. So fast a quench leaves more disorder than a real glass has, and the composition may really crystallise or unmix. VASP then calculated the cells in r²SCAN+rVV10 at one k-point, without spin. A cell counts as relaxed if no force is over 0.15 eV/Å. A learned potential proposes how the ions follow a strain or a field, and directions in which it slides are pinned. That can leave one cell's modulus a fifth too high. The moduli are Voigt's averages, an upper bound. Neighbours are counted within 1.32 times the cation's usual distance to its three nearest anions, and their means are over the cations. The mean bond length averages each kind of bond's median. The formation energy is from the elements' crystals and molecules, whose runs had their own cutoff and k-meshes, with no correction. The electrons' responses are plain r²SCAN's. The spectrum is of independent electrons on a finer mesh, with the empty bands raised by HSE06's shift. Tauc's line is fitted where α is 30,000 to 200,000 per cm, and no gap is given where it ends well below the cells' lowest transitions. The index is at 633 nm, from ε∞ in a finite field, with that spectrum's dispersion.", "check_against_measurements": {"summary": "Against measurements on dense films and bulk glasses of oxides and oxynitrides, this method's mean error, and its root-mean-square error in a change, were: density 1% low and 5% (45 cases); Young's modulus 18% low and 21% (29 cases); index 1% high and 3% (34 cases); dielectric constant κ 3% low and 37% (76 cases); Tauc gap 13% low and 23% (31 cases, and 1 with no value). Over amorphous materials of all sorts, they were 1% high and 2% for 50 bond lengths, and 1% high and 13% for 53 coordination numbers. No formation energy or thermal conductivity was compared.", "properties": {"density": {"bar": "met", "least_change_taken_as_resolved": "12%"}, "Young's modulus": {"bar": "missed, with an error in a change of 21% (23% among films), against a bar of 11% and 64% for predicting no change", "least_change_taken_as_resolved": "26%"}, "refractive index": {"bar": "missed, with an error in a change of 4.1% among films, against a bar of 3.5% and 19% for predicting no change", "least_change_taken_as_resolved": "7%"}, "dielectric constant κ": {"bar": "missed, with an error in a change of 37% (45% among films), against a bar of 15% and 90% for predicting no change", "least_change_taken_as_resolved": "57%"}, "Tauc gap": {"bar": "missed, with an error in a change of 23%, against a bar of 9% and 39% for predicting no change", "least_change_taken_as_resolved": "26%"}, "mean bond length": {"bar": "missed, with an error in a change of 2.7% among films, against a bar of 2% and 22% for predicting no change", "least_change_taken_as_resolved": "4%"}, "mean coordination number": {"bar": "missed, with an error in a change of 13% (15% among films), against a bar of 10% and 69% for predicting no change", "least_change_taken_as_resolved": "17%"}}}, "known_limit": "In the comparison with measurements, five of nine films with much La or Zr had a calculated κ of 1.6 to 1.8 times the measured one, though two of LaLuO₃ had a third too little. So a rise in κ that comes from adding either may not be real.", "atoms_in_the_cell": {"La": 20, "O": 64, "Zr": 17}, "density_g_per_cm3": 5.889, "youngs_modulus_gpa": 99.896, "mean_coordination": 6.514, "mean_bond_length_angstrom": 2.313, "formation_energy_ev_per_atom": -3.718, "bulk_modulus_gpa": 101.625, "shear_modulus_gpa": 37.382, "failures": [], "structure_from_the_learned_potential": {"cubic_cell_side_angstrom": 11.487, "positions_angstrom": {"La": [[2.638, 1.978, 1.633], [2.761, 8.329, 4.748], [11.454, 0.776, 10.085], [9.141, 0.387, 5.65], [8.482, 4.242, 5.212], [7.591, 5.177, 1.163], [7.865, 8.511, 3.647], [6.981, 2.447, 7.874], [4.146, 6.856, 1.202], [5.713, 5.663, 9.548], [5.643, 10.537, 6.222], [5.452, 5.62, 4.77], [4.049, 9.258, 9.234], [0.224, 5.11, 1.63], [11.347, 3.055, 7.224], [10.625, 2.15, 2.76], [0.181, 9.35, 7.599], [8.226, 10.453, 8.905], [5.607, 1.137, 11.274], [9.547, 6.071, 8.84]], "O": [[9.706, 11.132, 3.021], [4.285, 0.024, 9.629], [1.471, 0.362, 0.175], [6.725, 7.117, 1.98], [9.758, 10.439, 10.722], [6.315, 9.038, 8.02], [10.215, 11.192, 7.749], [7.858, 4.484, 10.086], [10.382, 8.307, 3.969], [3.917, 3.792, 4.414], [4.852, 1.407, 7.268], [7.949, 9.71, 5.601], [3.638, 6.303, 3.361], [8.617, 2.161, 3.879], [3.486, 10.35, 7.152], [2.363, 5.696, 0.005], [6.009, 7.798, 5.348], [1.109, 3.27, 0.246], [8.687, 9.117, 1.426], [11.379, 6.989, 0.404], [7.107, 10.48, 11.153], [10.291, 2.826, 9.442], [9.006, 2.578, 6.725], [5.386, 7.808, 10.658], [3.801, 2.75, 10.974], [2.571, 8.584, 11.255], [2.461, 1.65, 6.327], [7.307, 6.025, 7.736], [6.081, 3.501, 5.929], [3.331, 0.963, 3.944], [11.407, 9.66, 1.182], [0.748, 7.33, 6.36], [7.63, 1.464, 9.97], [8.545, 6.76, 5.129], [7.408, 0.352, 7.245], [7.04, 0.202, 2.113], [8.429, 7.471, 10.855], [6.865, 4.292, 3.26], [1.71, 2.297, 8.924], [5.45, 5.269, 0.236], [10.212, 5.238, 6.722], [0.807, 10.216, 5.161], [3.51, 5.013, 8.766], [11.163, 8.141, 9.651], [4.991, 1.807, 2.045], [0.989, 6.397, 3.795], [2.305, 7.722, 8.625], [5.614, 9.404, 1.842], [9.763, 4.086, 0.903], [3.406, 6.284, 5.962], [1.379, 3.545, 3.106], [1.898, 9.255, 2.804], [1.389, 4.524, 6.183], [9.242, 8.205, 7.788], [1.489, 10.949, 8.794], [0.857, 0.437, 2.899], [3.695, 11.187, 1.3], [4.428, 9.911, 4.299], [9.837, 1.302, 0.595], [10.279, 4.883, 3.827], [11.3, 1.648, 5.163], [7.342, 2.71, 0.955], [5.911, 0.956, 4.474], [0.803, 5.425, 9.137]], "Zr": [[8.904, 2.86, 10.883], [4.447, 2.135, 5.394], [11.345, 9.882, 3.211], [10.777, 6.518, 5.04], [1.999, 10.122, 0.96], [1.335, 7.068, 10.361], [3.002, 0.707, 8.174], [7.509, 7.809, 6.775], [8.711, 11.164, 1.077], [4.992, 11.146, 2.848], [1.526, 0.599, 4.843], [10.123, 8.526, 11.413], [6.799, 8.615, 0.42], [6.809, 2.275, 2.857], [2.146, 5.973, 7.484], [2.224, 4.881, 4.378], [2.332, 3.815, 10.224]]}}, "structure_relaxed_by_dft": {"cubic_cell_side_angstrom": 11.471, "positions_angstrom": {"La": [[2.635, 1.963, 1.636], [2.771, 8.315, 4.746], [11.437, 0.76, 10.083], [9.113, 0.399, 5.649], [8.468, 4.25, 5.21], [7.567, 5.18, 1.138], [7.833, 8.509, 3.64], [6.975, 2.466, 7.892], [4.125, 6.861, 1.189], [5.697, 5.678, 9.507], [5.63, 10.522, 6.222], [5.445, 5.624, 4.736], [4.026, 9.25, 9.218], [0.24, 5.101, 1.615], [11.326, 3.031, 7.217], [10.631, 2.144, 2.794], [0.194, 9.346, 7.591], [8.208, 10.451, 8.885], [5.609, 1.116, 11.264], [9.54, 6.053, 8.829]], "O": [[9.692, 11.112, 3.033], [4.299, 0.01, 9.613], [1.452, 0.37, 0.207], [6.703, 7.112, 1.988], [9.753, 10.432, 10.713], [6.303, 9.012, 8.019], [10.216, 11.198, 7.742], [7.84, 4.456, 10.037], [10.354, 8.283, 3.953], [3.917, 3.775, 4.387], [4.84, 1.436, 7.29], [7.924, 9.707, 5.603], [3.631, 6.278, 3.34], [8.606, 2.167, 3.873], [3.456, 10.351, 7.125], [2.35, 5.69, 0.006], [5.983, 7.799, 5.348], [1.11, 3.267, 0.252], [8.678, 9.099, 1.427], [11.36, 6.983, 0.406], [7.102, 10.46, 11.133], [10.29, 2.83, 9.426], [8.988, 2.582, 6.728], [5.371, 7.807, 10.645], [3.798, 2.725, 10.926], [2.568, 8.566, 11.233], [2.456, 1.661, 6.327], [7.299, 6.009, 7.705], [6.069, 3.508, 5.925], [3.344, 0.96, 3.954], [11.383, 9.65, 1.182], [0.749, 7.325, 6.346], [7.638, 1.452, 9.962], [8.513, 6.745, 5.116], [7.379, 0.363, 7.244], [7.04, 0.208, 2.101], [8.406, 7.44, 10.854], [6.86, 4.296, 3.247], [1.694, 2.284, 8.906], [5.432, 5.268, 0.206], [10.198, 5.235, 6.715], [0.805, 10.179, 5.167], [3.495, 5.007, 8.75], [11.142, 8.126, 9.636], [4.983, 1.802, 2.042], [0.992, 6.383, 3.779], [2.298, 7.715, 8.597], [5.631, 9.401, 1.85], [9.741, 4.132, 0.861], [3.391, 6.257, 5.943], [1.385, 3.524, 3.097], [1.896, 9.197, 2.788], [1.366, 4.517, 6.159], [9.232, 8.207, 7.771], [1.51, 10.914, 8.824], [0.879, 0.404, 2.912], [3.701, 11.154, 1.293], [4.427, 9.906, 4.302], [9.834, 1.316, 0.615], [10.266, 4.867, 3.818], [11.293, 1.623, 5.163], [7.335, 2.716, 0.953], [5.919, 0.962, 4.47], [0.791, 5.414, 9.118]], "Zr": [[8.908, 2.869, 10.869], [4.447, 2.144, 5.403], [11.334, 9.858, 3.21], [10.761, 6.506, 5.015], [2.003, 10.103, 0.962], [1.329, 7.065, 10.342], [3.0, 0.717, 8.178], [7.499, 7.802, 6.769], [8.718, 11.152, 1.09], [4.999, 11.134, 2.846], [1.547, 0.575, 4.853], [10.106, 8.51, 11.4], [6.793, 8.602, 0.41], [6.798, 2.286, 2.852], [2.116, 5.962, 7.463], [2.23, 4.87, 4.365], [2.326, 3.803, 10.209]]}}, "run_times": ["melt and quench on the learned potential PET-MAD-S 1.6 (with VASP's single points, to correct its pressure), 6 runs (101 atoms): 4,371 to 7,516 s each on 4 vCPUs (AMD EPYC, Intel Xeon).", "r²SCAN+rVV10 relaxation in VASP, 6 runs (101 atoms): 406 to 1,103 s each on 16 vCPUs (AMD EPYC, Intel Xeon).", "r²SCAN response to a field in VASP, 4 runs (101 atoms): 2,086 to 3,832 s each on 16 vCPUs (AMD EPYC, Intel Xeon).", "r²SCAN+rVV10 force constants in VASP, 4 runs (101 atoms): 1,072 to 1,584 s each on 16 vCPUs (AMD EPYC, Intel Xeon).", "r²SCAN+rVV10 elastic constants in VASP, 6 runs (101 atoms): 1,488 to 2,418 s each on 16 vCPUs (AMD EPYC).", "HSE06 levels in VASP, 4 runs (101 atoms): 471 to 1,048 s each on 16 vCPUs (AMD EPYC, Intel Xeon).", "r²SCAN optical spectrum in VASP, 4 runs (101 atoms): 873 to 1,551 s each on 16 vCPUs (AMD EPYC, Intel Xeon).", "r²SCAN response to a field in VASP (again, by damped steps, as the Born charges had missed their sum rule) (101 atoms): 4,192 s on 16 vCPUs (AMD EPYC)."]}